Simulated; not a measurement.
{"formula": "SrCeO3", "space_group": "Pnma", "property": "electronic permittivity and Born charges", "method": {"name": "HSE06 perturbation theory, with the ions held, on the structure from r²SCAN", "program": "dft", "known_error": "In our tests of HSE06 on 19 crystals without moments, the electronic permittivity was typically 2% from the measured one, and at worst 35% too low."}, "notes": ["The indices and the reflectance, at normal incidence, hold well below the gap and above the vibrations, and the polarisability is by Clausius and Mossotti's relation. A single permittivity is a mean over directions, and the single index and the reflectance follow from the mean electronic permittivity. The principal indices are listed lowest first, and the birefringence is their spread.", "Tensors have x along a and y in the plane of a and b, and a Born tensor is that of the atom at its site's listed position, with a row for each direction of the field. An element's sites are numbered in the structure's order.", "The structure's stability wasn't tested in HSE06.", "The remaining notes are on the crystal's structure and ground state.", "The gap in r²SCAN is typically 20 to 30% too narrow, by our tests."], "caution": "The crystal's structure or ground state is in some doubt; see the notes after the results.", "structure": {"cell": {"a": 6.172, "b": 8.599, "c": 6.008}, "sites": [["Sr", "4c", 0.0479, 0.25, 0.4864], ["Ce", "4a", 0, 0, 0], ["O", "4c", 0.4542, 0.25, 0.6083], ["O", "8d", 0.2015, 0.5585, 0.7009]], "relaxed_in": "r²SCAN", "starting_structure": "a calculated one from the Materials Project"}, "values": {"electronic_permittivity": 4.27, "refractive_index": 2.07, "principal_refractive_indices": [2.053, 2.071, 2.072], "birefringence": 0.02, "reflectance_below_the_gap": 0.121, "electronic_polarisability_Å3_per_formula_unit": 9.92, "electronic_permittivity_tensor": [[4.29, 0, 0], [0, 4.21, 0], [0, 0, 4.29]], "born_charges_e": [{"site": "Sr", "mean": 2.44, "tensor": [[2.46, 0, 0.2], [0, 2.35, 0], [0.14, 0, 2.5]]}, {"site": "Ce", "mean": 5.61, "tensor": [[5.66, -0.15, -0.31], [-0.36, 5.55, -0.43], [0.38, 0.68, 5.63]]}, {"site": "O1", "mean": -2.68, "tensor": [[-1.62, 0, -0.1], [0, -4.49, 0], [-0.03, 0, -1.92]]}, {"site": "O2", "mean": -2.69, "tensor": [[-3.25, 0.15, 1.46], [0.13, -1.71, 0.06], [1.43, 0.04, -3.11]]}]}, "ground_state": {"method": "r²SCAN", "program": "dft", "energy_above_hull_meV_per_atom": 21, "magnetic_order": "none"}, "notes_on_the_results": {"notes": ["The remaining notes are on the crystal's structure and ground state.", "Learned potentials relaxed some other structures of this formula and put them higher, and DFT didn't calculate them, so one may still be lower."]}, "run_times": {"this_property": ["HSE06 single point (20 atoms, 18 k-points): 73 s on 16 vCPUs (AMD EPYC).", "HSE06 DFPT permittivity and Born charges with their ground state (20 atoms, 18 k-points): 7.0 min on 16 vCPUs (AMD EPYC).", "Together these used 2.2 vCPU-hours."]}}